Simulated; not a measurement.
{"formula": "MgF2", "space_group": "P4_2/mnm", "property": "point defect", "of": {"defect": "interstitial Mg"}, "method": {"name": "HSE06 supercell at one k-point, with the atoms held where r²SCAN left them after a search in PBEsol, and corrected for its size", "program": "VASP 6.6.1, with our DFT code for the band gap and the permittivities, and pydefect 0.10.1 for the correction", "known_error": "This sort of defect wasn't checked systematically, but donors' levels deeper than 0.1 eV were 0.3 eV from measured ones on average, and anion vacancies' 0.5 eV."}, "notes": ["Charges from +2 to 0 were calculated, in a supercell of 78 atoms whose images lie 9.7 Å apart. There, at one mean-value k-point, away from Γ, VASP relaxed nine defect structures with PBEsol, and then, with r²SCAN, the best at each charge that the defect held. A relaxation stops, often at its first step in the second functional, once it is predicted to gain under 4 meV more in the first or 8 meV in the second, and that gain is counted. One that runs out of steps may have up to 50 meV left. The size correction (after Kumagai and Oba) uses a static permittivity of 4.6 to 5.4 by axis.", "Only the nearest neighbours are listed, so longer bonds may be left out.", "The remaining notes are on the crystal's structure and ground state.", "The gap of a halide in r²SCAN is typically 25 to 35% too narrow, by our tests."], "caution": "Some of these results are doubtful; see the notes after them.", "values": {"host_band_gap_eV": 9.47, "stable_charges": [2, 0], "further_charges_may_be_stable": true, "transition_levels": [{"charges": "+2/0", "above_valence_band_eV": 8.04, "below_conduction_band_eV": 1.44}]}, "structure": {"cell": {"a": 4.622, "c": 3.046}, "sites": [["Mg", "2a", 0, 0, 0], ["F", "4f", 0.303, 0.303, 0]], "relaxed_in": "r²SCAN", "starting_structure": "a calculated one from the Materials Project"}, "ground_state": {"method": "r²SCAN", "program": "our DFT code", "energy_above_hull_meV_per_atom": 0, "magnetic_order": "none"}, "notes_on_the_results": {"notes": ["VASP then ran HSE06 on three of the defect's structures and on the perfect cell, with the atoms held. Those are the states that were stable in r²SCAN or might become so, and the hybrid hasn't tested any other charge. The valence-band top is the perfect cell's highest level, moved by r²SCAN's step from its k-point to the true top, and the gap of 9.5 eV is HSE06's by our DFT code.", "As the Fermi level rises through the gap, the defect's charge goes from +2 to 0. (+2/0) lies 8.04 eV above the valence-band top and 1.44 eV below the conduction-band bottom. It takes more than one electron at once (negative U), and there the charge +1 lies 0.21 eV higher. No negative state was found to be stable in the gap.", "Counting from the valence-band top, the study from r²SCAN's energies, in the same gap, has (+2/0) at 8.06 eV.", "At a charge of +2, it has 6 F at 1.87 to 1.99 Å. At a charge of 0, it has 4 F at 1.93 to 2.04 Å, and one F atom has moved 1.2 Å away from it.", "No run was made at a negative charge, since the search stops where PBEsol shows no level of the defect's own for more electrons, so such a state isn't ruled out.", "HSE06 often makes so wide a gap too narrow, by a few tenths of an eV or, in the widest, by over 2 eV, so levels may lie further from one edge or both than is given, and one just inside the true gap may be missed.", "The remaining notes are on the crystal's structure and ground state.", "The crystal's relaxation began in space group Pnnm with 6 atoms in the primitive cell, and ended within 0.03 Å of the higher symmetry of space group P4_2/mnm."]}, "run_times": {"this_property": ["Our DFT code, r²SCAN single point (6 atoms, 128 k-points): 4 s on 4 vCPUs (AMD EPYC).", "Our DFT code, HSE06 single point with band energies (6 atoms, 108 k-points, bands at 2 k-points): 10 s on 16 vCPUs (AMD EPYC).", "Our DFT code, r²SCAN single point with band energies (6 atoms, 490 k-points, bands at 4 k-points): 8 s on 4 vCPUs (AMD EPYC).", "Our DFT code, r²SCAN DFPT Γ-point phonons, permittivity and Born charges with their ground state (6 atoms, 128 k-points, further k-points of its own for the field's response): 13 s on 4 vCPUs (AMD EPYC).", "pydefect, finite-size charge corrections, 10 runs: 2 to 3 s each on 4 vCPUs (AMD EPYC), summing to 23 s.", "Its runs, timed or not, include those on the perfect crystal, and the semilocal search for the defect's structures."]}}